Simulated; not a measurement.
{"formula": "MgCuAl", "space_group": "Imma", "property": "optical response and colour of a metal", "method": {"name": "r²SCAN", "program": "dft", "known_error": "In our tests on 21 metals, its reflectance near 633 nm missed the measured one by 4 percentage points in the median, but by 19 to 28 in copper, TiN and AuAl₂, and in an earlier test by 38 in VN."}, "notes": ["The spectrum is that of independent particles, without local fields or spin–orbit coupling. The free electrons' damping isn't calculated, but taken as 0.1 eV. The transitions between bands are smeared by 0.1 eV, and their lifetimes, which would smooth peaks and dips, are left out.", "A reflectance is a flat surface's at normal incidence, and the colour is that of its mirror reflection in daylight. They and ε are means over polarisations. The film is free-standing and has that mean ε, and the sunlight is AM1.5G. The sphere is far smaller than the wavelength, and a value for a range is a mean over photon energy.", "r²SCAN puts the filled d bands of Cu too high, so any transitions from them begin too low, in a true metal by some tenths of an eV.", "The lowest plasmon is taken as the first energy at which ε₁ rises through zero with an ε₂ under 2, or under 5 if that zero is sharp. The strongest peak of energy loss can lie far higher. Over 8 eV ε₁ often grazes zero, so the plasmon can be many eV wide, and another zero could have counted. Its energy hasn't been tested against measurement."], "structure": {"cell": {"a": 5.126, "b": 5.21, "c": 6.992}, "sites": [["Mg", "4e", 0, 0.25, 0.6184], ["Cu", "4c", 0.25, 0.25, 0.25], ["Al", "4a", 0, 0, 0]], "relaxed_in": "r²SCAN", "starting_structure": "a calculated one from the Open Quantum Materials Database"}, "values": {"unscreened_plasma_energy_of_free_electrons_eV": 5.52, "least_unscreened_plasma_energy_over_polarisations_eV": 5.43, "polarisation_of_plasmon_and_onset": "none, as they are those of the mean ε", "lowest_plasmon_eV": 14.36, "interband_onset_eV": null, "reflectance_percent": {"450 nm": 72, "550 nm": 73, "633 nm": 72, "650 nm": 72}, "permittivity_at_633_nm": {"ε1": -20, "ε2": 33}, "interband_ε2": {"0.5 eV": 38, "0.75 eV": 58, "1 eV": 64, "1.25 eV": 50, "1.5 eV": 51, "2 eV": 32, "3 eV": 11, "5 eV": 4.6}, "plasmonic_quality_−ε1/ε2_at_633_nm": 0.59, "colour_CIELAB": {"L*": 88, "a*": 0, "b*": 0, "C*": 0}, "sunlight_absorbed_by_an_opaque_piece_percent": 28, "daylight_through_a_10_nm_film_percent": 13, "width_of_hyperbolic_range_eV": 0.0, "absorption_of_a_small_sphere_in_water_um2_per_um3": {"400 to 700 nm": 9.1, "700 to 1350 nm": 2.7}, "mean_interband_ε2_from_800_to_2500_nm": 54}, "ground_state": {"method": "r²SCAN", "program": "dft", "energy_above_hull_meV_per_atom": 9, "magnetic_order": "none"}, "notes_on_the_results": {"notes": ["The free electrons' plasma energy is 5.52 eV (5.5 along a, 5.6 along b and 5.4 along c). The mean ε₁ first rises through zero at 0.71 eV, but with an ε₂ of 62 that is too damped to count as a plasmon. The lowest zero that is sharp, or has little loss, is the plasmon at 14.36 eV.", "Up to 8 eV, the mean ε₂ of the transitions between bands has a local peak of 66 at 0.9 eV. It is already over 1 at 0.3 eV, the lowest energy that is looked at, so no onset is given. A clear window, in which it stays under 1 just above the plasmon, is looked for only where the plasmon lies under 5 eV.", "At 633 nm, depending on the polarisation, it reflects 68% along a, 78% along b and 72% along c, a contrast of 10 points.", "The absorption of a small sphere of it in water has no strong, clear peak between 0.5 and 5 eV, but rises to 102 μm² per μm³ by 5 eV. The sphere's plasmon needs ε₁ near −3.5 and a small ε₂.", "From 0.80 eV to 1.46 eV, ε₁ is negative for one polarisation and positive for another, and that is the widest of several such stretches. But to count as hyperbolic it has to be larger in size than ε₂ in both, and no such range is 0.05 eV wide. Within that stretch it comes nearest at 1.36 eV, where ε is −19 + 39i along a, −6.8 + 56i along b and 5.8 + 53i along c.", "The remaining notes are on the crystal's structure and ground state.", "The crystal lies 9 meV per atom above another structure of this formula, one from our own calculations in space group Cmcm."]}, "run_times": {"this_property": ["r²SCAN single point with independent-particle optics (6 atoms, 9×9×9 k-mesh, 62 bands, k·p interpolation between the k-points): 80 s on 4 vCPUs (AMD EPYC)."]}}